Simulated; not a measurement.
{"subject": "A step of wet etching: the Sc–N bond of ScCl₂(H₂O)–NHSc(OH)₂(H₂O), attacked in water by HF, with 3 further water molecules", "context": "The cluster is a free molecule that stands for one site of ScN, with no lattice to hold it. A metal starts with at most four neighbours here, fewer than it has in many solids, and so may react far more easily than its film. Its levels include its uptake of water, which is taken to be fast, so they aren't like for like with a nonmetal's. It can take up only the case's own few waters, which it shares with any second metal, so it may still have too few. The etchant is met in dilute HF. Clusters and etchants are crossed systematically, so this needn't be a workable etch, and one step's rate isn't a film's etch rate.", "cluster_smiles": "[OH][Sc]([OH])(<-[OH2])[NH:2][Sc:1](<-[OH2])([Cl])[Cl]", "etchant_smiles": "[FH:3]", "numbered_atoms": "1 is the centre, 2 leaves it, and 3 or an atom like it attacks. Protons on N, O, S and halogens are free to move, so the names are of the starting forms.", "total_charge": 0, "method": {"search": "A learned potential (OrbMol-v2), with a correction for the solvent that we fitted to DFT, searched at random for the complexes, intermediates and saddles, with protons passing directly or by way of the other molecules. It kept only paths on which the named etchant breaks the named bond, though a water may bind the centre too, and which leave the cluster's other bonds whole. So an attack by another of the molecules, on another bond or on a capping group may be faster. It also left out structures with a further bridge to a metal, which can be much lower. Most of that search ran on a quicker network that we taught to copy the potential, which then refined the lowest. A second search tried more of the waters on each metal, and other ways of sharing them and their protons, at the minima and saddles of the likelier paths, and a third did so again at those that then seemed to decide the barrier. DFT converged those that seemed clearly lower, and ωB97M-V chose among them. B3LYP-D4 binds each of a metal's ligands about 10 kJ/mol more weakly than ωB97M-V. That, and its liking for H₃O⁺, were then allowed for in choosing those forms, the paths and the side wells. All structures are closed shells, so no path by way of radicals, or of the solid's own electrons and holes, was searched.", "structures_and_vibrations": "B3LYP-D4 in PySCF, in a C-PCM continuum of water with SMD's radii (but at least 2 Å for metals), then converged the lowest candidates, followed each saddle downhill to both its ends by relaxations in short steps, and gave the vibrations, by differences of its forces. Its basis is def2-SVP on H to F, and def2-TZVP on heavier atoms without the main groups' f functions, with diffuse functions on N, chalcogens and halogens. Every structure, vibration and energy here is from DFT or beyond. ", "energies": "Final energies are single points by PySCF, in the def2-TZVPD basis with density fitting, in SMD's continuum of water at 25 °C, with SMD18's radii for Br and I and at least 2 Å for each metal. Elements past Kr have def2's scalar-relativistic core potentials, and there is no other relativity, no spin–orbit coupling and no counterpoise correction. The second continuum is C-PCM, with 1.2 times the van der Waals radii (1.32 Å for H, and at least 2.4 Å for metals) and no surface tensions. The values in a vacuum are on the same structures. There most ions with two or more negative charges don't bind their last electrons, which only the basis holds in. CCSD(T) is a composite estimate of its basis limit in a vacuum, with ωB97M-V's solvation energy added: Hartree–Fock in quadruple zeta, MP2's correlation extrapolated from triple and quadruple zeta (both by PySCF), and Psi4's DLPNO-CCSD(T) less its local MP2 in triple zeta, with its normal cut-offs, but for a tight one on pairs and looser ones on triples. The bases are jun-cc-pV(n+d)Z for H, B to F and Al to Cl, cc-pwCVnZ for the d block, and aug-cc-pwCVnZ less its highest diffuse shell for the heavier p block, with core potentials from Cu on. The d block's outer cores and the heavier p block's d shells are correlated, and other cores are frozen. On 14 small reactions of ours, the local approximation was 0.014 eV (0.6% of their mean size) from canonical CCSD(T) on average, and at most 0.04 eV (3%), and bound every complex a little too weakly.", "charges_and_bond_orders": "Charges, Wiberg's bond orders (both in intrinsic atomic orbitals) and frontier levels are ωB97M-V's in SMD. Atoms are numbered by their lines in that point's own structure, and angles are in degrees.", "free_energies": "A free energy adds to each method's energy the zero-point and thermal terms of a rigid rotor and harmonic oscillator, with Grimme's free-rotor entropy for soft modes, at 1 mol/L. Each state is the lowest arrangement that was found for it, with no symmetry number or entropy of conformers, so values are for one bond. Changes of conformer and of hydrogen bonds, the moves of protons away from an intermediate's centre or within the reactants' and products' complexes, and a metal's uptake of water are all taken to be fast.", "barriers_and_rates": "The barrier is the largest rise in free energy along the path, from the separate reactants, their complex, or any intermediate that is reached before that rise's top. B3LYP-D4, with estimated thermal terms, judges which minima off the path are so reached. But where such a minimum seemed deep enough to raise the barrier, and its way in lay within about 30 kJ/mol of that top, ωB97M-V at 25 °C settles it for all methods. Every method's barrier is along the path that is lowest by ωB97M-V, which needn't be its own lowest. Rates are Eyring's, with no tunnelling or recrossing. The continuum is that of pure water at 25 °C at every temperature, which is a rough stand-in for a hot or concentrated bath, and its own entropy is counted in the energy. Bringing molecules together costs a gas's entropy here, so a barrier from the separate reactants probably grows too fast with temperature, by roughly 15 kJ/mol in 100 K, and these rates give no reliable activation energy."}, "known_errors": "These calculations missed their check against measurements, in every method. On 31 measured rates of molecules in water, ωB97M-V's barriers are 13 kJ/mol (17%) off on average, which is over a hundredfold in rate. It orders 49 of 53 clearly different pairs of molecules' rates rightly, but its differences are about as far off as the measured ones are large. Against 19 etch rates of Si, Ge and their compounds, each taken as one site's barrier, it's 27 kJ/mol (30%) off, and orders only 16 of 21 clear pairs rightly, so it doesn't predict selectivities. Its 22 activation energies are 30 kJ/mol (51%) too low on average. No molecule tested an oxidation, fluoride's attack on Si, or any bond of Si or Ge but Si–O, and nothing tested HfO₂, ZrO₂, a low-k film or any III–V compound but AlN. For metals, ωB97M-V's barriers are 15 kJ/mol (29%) too low on average for eight exchanges on dissolved Al and Ga. Against nine etch rates of metals' oxides they are 44 (54%) too low, and order only 8 of 14 clear pairs rightly. In our own tests, three new searches in place of the one, with an earlier and less thorough way of following them up, moved 102 barriers by 4 kJ/mol (6%) on average, 13 of them by over 10, and by at most 26. Converging and vibrating the structures again in a triple-zeta basis on every atom moved 21 smaller cases' barriers by 1.2 kJ/mol (1.4%) on average, and by at most 4. The forces leave out the grid's response. Adding it, on a finer grid, moved 34 structures' free energies by 0.3 kJ/mol on average (0.4% of a typical barrier), and by at most 3.", "separate_reactants": {"about": "The zero of every level is the cluster alone at 1 mol/L, and the etchant together with its waters at 1 mol/L, each in the continuum. The cluster's form has NH₂(Sc)(Sc) and OH(Sc) in place of the named form's NH(Sc)(Sc) and OH₂(Sc), since none was found that is clearly lower by ωB97M-V. Its metal has taken up no more water there, so the other levels include any that it then binds.", "cluster": {"centre": "Sc6", "centre's_charge": 1.23, "centre's_neighbours": [{"atoms": "Sc6–N5", "group": "NH₂(Sc), which leaves", "length_ang": 2.129, "bond_order": 0.54, "charge": -1.03, "hydrogen_bonds_accepted": 0}, {"atoms": "Sc6–O7", "group": "OH", "length_ang": 1.949, "bond_order": 0.73, "charge": -0.84, "hydrogen_bonds_accepted": 1, "angle_from_the_leaving_atom": 103}, {"atoms": "Sc6–Cl8", "group": "Cl", "length_ang": 2.387, "bond_order": 0.82, "charge": -0.51, "hydrogen_bonds_accepted": 0, "angle_from_the_leaving_atom": 111}, {"atoms": "Sc6–Cl9", "group": "Cl", "length_ang": 2.381, "bond_order": 0.82, "charge": -0.51, "hydrogen_bonds_accepted": 0, "angle_from_the_leaving_atom": 106}], "highest_filled_eV": -10.532, "lowest_empty_eV": 0.423}, "etchant_with_its_waters": {"molecules": "HF + 3 H₂O", "highest_filled_eV": -11.694}}, "mechanism": "binding first: the metal takes a new group, beside its waters or in place of one, and the bond breaks afterwards", "lowest_path_found": [{"point": "the reactants' complex", "molecules": "Sc₂H₁₄NO₇Cl₂⁺ + F⁻", "free_energy_at_25_C_kJ_per_mol": {"ωB97M-V": -104.8, "PBE0-D3(BJ)": -84.7, "r²SCAN-D4": -97.5, "LC-ωPBE-D3(BJ)": -98.2, "ωB97M-V in C-PCM": -123.4}, "energy_without_thermal_terms_by_ωB97M-V_kJ_per_mol": -185.4, "centre": "Sc6", "centre's_charge": 1.2, "centre's_neighbours": [{"atoms": "Sc6–N5", "group": "NH₂(Sc), which leaves", "length_ang": 2.157, "bond_order": 0.5, "charge": -1.01, "hydrogen_bonds_accepted": 0}, {"atoms": "Sc6–O7", "group": "OH", "length_ang": 1.975, "bond_order": 0.69, "charge": -0.88, "hydrogen_bonds_accepted": 1, "angle_from_the_leaving_atom": 112}, {"atoms": "Sc6–Cl8", "group": "Cl", "length_ang": 2.433, "bond_order": 0.77, "charge": -0.53, "hydrogen_bonds_accepted": 0, "angle_from_the_leaving_atom": 128}, {"atoms": "Sc6–Cl9", "group": "Cl", "length_ang": 2.509, "bond_order": 0.62, "charge": -0.55, "hydrogen_bonds_accepted": 1, "angle_from_the_leaving_atom": 88}, {"atoms": "Sc6–O13", "group": "OH₂", "length_ang": 2.185, "bond_order": 0.35, "charge": -0.73, "hydrogen_bonds_accepted": 0, "angle_from_the_leaving_atom": 84}]}, {"point": "saddle 1", "what": "Between the two ends of its descents, Sc6–F10 forms.", "unstable_mode_per_cm": "117i", "that_mode_mostly_changes": ["Sc6–F10"], "free_energy_at_25_C_kJ_per_mol": {"ωB97M-V": -79.9, "PBE0-D3(BJ)": -54.1, "r²SCAN-D4": -72.0, "LC-ωPBE-D3(BJ)": -70.0, "ωB97M-V in C-PCM": -104.8}, "energy_without_thermal_terms_by_ωB97M-V_kJ_per_mol": -167.6, "centre": "Sc6", "centre's_charge": 1.17, "centre's_neighbours": [{"atoms": "Sc6–N5", "group": "NH₂(Sc), which leaves", "length_ang": 2.187, "bond_order": 0.46, "charge": -1.0, "hydrogen_bonds_accepted": 0}, {"atoms": "Sc6–O7", "group": "OH", "length_ang": 2.018, "bond_order": 0.62, "charge": -0.85, "hydrogen_bonds_accepted": 2, "angle_from_the_leaving_atom": 88}, {"atoms": "Sc6–Cl8", "group": "Cl", "length_ang": 2.479, "bond_order": 0.69, "charge": -0.57, "hydrogen_bonds_accepted": 0, "angle_from_the_leaving_atom": 158}, {"atoms": "Sc6–Cl9", "group": "Cl", "length_ang": 2.401, "bond_order": 0.82, "charge": -0.51, "hydrogen_bonds_accepted": 0, "angle_from_the_leaving_atom": 100}, {"atoms": "Sc6–F10", "group": "F", "length_ang": 2.856, "bond_order": 0.09, "charge": -0.67, "hydrogen_bonds_accepted": 3, "angle_from_the_leaving_atom": 75}, {"atoms": "Sc6–O13", "group": "OH₂", "length_ang": 2.248, "bond_order": 0.29, "charge": -0.74, "hydrogen_bonds_accepted": 0, "angle_from_the_leaving_atom": 85}]}, {"point": "intermediate 1", "what": "an intermediate with the bond whole, and a new group other than water on the metal", "molecules": "Sc₂H₁₄NO₇Cl₂F", "free_energy_at_25_C_kJ_per_mol": {"ωB97M-V": -152.3, "PBE0-D3(BJ)": -118.9, "r²SCAN-D4": -135.8, "LC-ωPBE-D3(BJ)": -139.9, "ωB97M-V in C-PCM": -180.5}, "energy_without_thermal_terms_by_ωB97M-V_kJ_per_mol": -219.5, "centre": "Sc6", "centre's_charge": 1.18, "centre's_neighbours": [{"atoms": "Sc6–N5", "group": "NH₂(Sc), which leaves", "length_ang": 2.173, "bond_order": 0.51, "charge": -0.99, "hydrogen_bonds_accepted": 0}, {"atoms": "Sc6–O7", "group": "OH₂", "length_ang": 2.206, "bond_order": 0.32, "charge": -0.75, "hydrogen_bonds_accepted": 0, "angle_from_the_leaving_atom": 86}, {"atoms": "Sc6–Cl8", "group": "Cl", "length_ang": 2.474, "bond_order": 0.69, "charge": -0.57, "hydrogen_bonds_accepted": 0, "angle_from_the_leaving_atom": 93}, {"atoms": "Sc6–Cl9", "group": "Cl", "length_ang": 2.506, "bond_order": 0.63, "charge": -0.6, "hydrogen_bonds_accepted": 0, "angle_from_the_leaving_atom": 96}, {"atoms": "Sc6–F10", "group": "F", "length_ang": 1.981, "bond_order": 0.52, "charge": -0.6, "hydrogen_bonds_accepted": 1, "angle_from_the_leaving_atom": 98}, {"atoms": "Sc6–O13", "group": "OH₂", "length_ang": 2.275, "bond_order": 0.28, "charge": -0.7, "hydrogen_bonds_accepted": 0, "angle_from_the_leaving_atom": 174}], "imaginary_modes_counted_as_real_per_cm": ["12i"]}, {"point": "saddle 2", "what": "Between the two ends of its descents, Sc6–N5 breaks, H21 moves from O12 to N5 and H26 moves from O13 to O11.", "unstable_mode_per_cm": "1273i", "that_mode_mostly_changes": ["N5–H21", "O12–H21"], "free_energy_at_25_C_kJ_per_mol": {"ωB97M-V": -80.4, "PBE0-D3(BJ)": -60.2, "r²SCAN-D4": -81.0, "LC-ωPBE-D3(BJ)": -76.3, "ωB97M-V in C-PCM": -103.8}, "energy_without_thermal_terms_by_ωB97M-V_kJ_per_mol": -150.6, "centre": "Sc6", "centre's_charge": 1.19, "centre's_neighbours": [{"atoms": "Sc6–N5", "group": "NH₂(Sc), which leaves", "length_ang": 2.44, "bond_order": 0.25, "charge": -0.95, "hydrogen_bonds_accepted": 1}, {"atoms": "Sc6–O7", "group": "OH₂", "length_ang": 2.176, "bond_order": 0.35, "charge": -0.73, "hydrogen_bonds_accepted": 0, "angle_from_the_leaving_atom": 86}, {"atoms": "Sc6–Cl8", "group": "Cl", "length_ang": 2.486, "bond_order": 0.67, "charge": -0.58, "hydrogen_bonds_accepted": 0, "angle_from_the_leaving_atom": 84}, {"atoms": "Sc6–Cl9", "group": "Cl", "length_ang": 2.476, "bond_order": 0.68, "charge": -0.57, "hydrogen_bonds_accepted": 0, "angle_from_the_leaving_atom": 87}, {"atoms": "Sc6–F10", "group": "F", "length_ang": 1.92, "bond_order": 0.69, "charge": -0.59, "hydrogen_bonds_accepted": 0, "angle_from_the_leaving_atom": 175}, {"atoms": "Sc6–O13", "group": "OH₂", "length_ang": 2.193, "bond_order": 0.33, "charge": -0.73, "hydrogen_bonds_accepted": 0, "angle_from_the_leaving_atom": 91}], "other_changing_bonds": [{"atoms": "N5–H21", "length_ang": 1.325, "bond_order": 0.4}, {"atoms": "O11–H26", "length_ang": 1.56, "bond_order": 0.16}, {"atoms": "O12–H21", "length_ang": 1.215, "bond_order": 0.41}, {"atoms": "O13–H26", "length_ang": 1.02, "bond_order": 0.66}]}, {"point": "the products' complex", "molecules": "ScH₆O₃Cl₂F + ScH₈NO₄", "free_energy_at_25_C_kJ_per_mol": {"ωB97M-V": -197.8, "PBE0-D3(BJ)": -174.0, "r²SCAN-D4": -190.9, "LC-ωPBE-D3(BJ)": -190.5, "ωB97M-V in C-PCM": -230.0}, "energy_without_thermal_terms_by_ωB97M-V_kJ_per_mol": -265.9, "centre": "Sc6", "centre's_charge": 1.19, "centre's_neighbours": [{"atoms": "Sc6–N5", "group": "NH₃(Sc), which leaves", "length_ang": 6.178, "bond_order": 0, "charge": -0.81, "hydrogen_bonds_accepted": 0}, {"atoms": "Sc6–O7", "group": "OH₂", "length_ang": 2.171, "bond_order": 0.35, "charge": -0.74, "hydrogen_bonds_accepted": 0}, {"atoms": "Sc6–Cl8", "group": "Cl", "length_ang": 2.461, "bond_order": 0.71, "charge": -0.56, "hydrogen_bonds_accepted": 0}, {"atoms": "Sc6–Cl9", "group": "Cl", "length_ang": 2.47, "bond_order": 0.69, "charge": -0.57, "hydrogen_bonds_accepted": 0}, {"atoms": "Sc6–F10", "group": "F", "length_ang": 1.951, "bond_order": 0.59, "charge": -0.57, "hydrogen_bonds_accepted": 1}, {"atoms": "Sc6–O12", "group": "OH₂", "length_ang": 2.247, "bond_order": 0.29, "charge": -0.71, "hydrogen_bonds_accepted": 0}, {"atoms": "Sc6–O13", "group": "OH₂", "length_ang": 2.154, "bond_order": 0.37, "charge": -0.73, "hydrogen_bonds_accepted": 0}]}], "barrier": {"at_25_C_kJ_per_mol": {"ωB97M-V": 71.9, "PBE0-D3(BJ)": 58.7, "r²SCAN-D4": 54.8, "LC-ωPBE-D3(BJ)": 63.6, "ωB97M-V in C-PCM": 76.7}, "range_over_the_methods_kJ_per_mol": 21.9, "that_range_as_percent_of_ωB97M-V's_barrier": 30, "by_ωB97M-V_it_runs": "from intermediate 1 to saddle 2", "its_parts_by_ωB97M-V_kJ_per_mol": {"energy_in_a_vacuum": 120.4, "the_continuum": -51.5, "zero_point_energy": -4.9, "thermal_enthalpy": -6.3, "minus_T_times_entropy": 14.2}, "the_same_rise_by_the_structures'_B3LYP-D4_kJ_per_mol": 66.8}, "rates": [{"celsius": 25, "barrier_by_ωB97M-V_kJ_per_mol": 71.9, "log10_of_the_rate_per_second_with_1_mol_per_L_of_etchant": {"ωB97M-V": 0.2, "PBE0-D3(BJ)": 2.5, "r²SCAN-D4": 3.2, "LC-ωPBE-D3(BJ)": 1.7, "ωB97M-V in C-PCM": -0.6}}, {"celsius": 80, "barrier_by_ωB97M-V_kJ_per_mol": 74.2, "log10_of_the_rate_per_second_with_1_mol_per_L_of_etchant": {"ωB97M-V": 1.9, "PBE0-D3(BJ)": 3.8, "r²SCAN-D4": 4.4, "LC-ωPBE-D3(BJ)": 3.1, "ωB97M-V in C-PCM": 1.2}}], "net_reaction": {"about": "That bond's reaction with the neutral reagent, between separate molecules in the continuum with no explicit water, each at 1 mol/L but for water, which is pure. The form of [OH][Sc]([OH])(<-[OH2])[NH][Sc](<-[OH2])([Cl])[Cl] that is used has NH₂(Sc)(Sc) and OH(Sc) in place of the named form's NH(Sc)(Sc) and OH₂(Sc), since none was found that is clearly lower by ωB97M-V. The form of [NH2][Sc]([OH])([OH])<-[OH2] that is used has NH₃(Sc) and OH(Sc) in place of the named form's NH₂(Sc) and OH₂(Sc), since none was found that is clearly lower by ωB97M-V. Against eight measured equilibria, ωB97M-V's net reactions are 28 kJ/mol (109%) too favourable for the four in which HF replaces a borate's OH, and 6 (47%) off on average for the rest. Against the NBS tables (Wagman et al., J. Phys. Chem. Ref. Data 11, Suppl. 2, 1982), ωB97M-V in SMD hydrates a lone HF 14 kJ/mol (43%) too weakly, and a water 4 kJ/mol (16%) too strongly, which by itself makes the side with HF too high.", "smiles": "F + [OH][Sc]([OH])(<-[OH2])[NH][Sc](<-[OH2])([Cl])[Cl] >> [NH2][Sc]([OH])([OH])<-[OH2] + [OH2]->[Sc]([F])([Cl])[Cl]", "free_energy_at_25_C_kJ_per_mol": {"ωB97M-V": -101.9, "PBE0-D3(BJ)": -94.6, "r²SCAN-D4": -103.1, "LC-ωPBE-D3(BJ)": -101.5, "CCSD(T)": -98.5, "ωB97M-V in C-PCM": -93.3}, "energy_without_thermal_terms_by_ωB97M-V_kJ_per_mol": -87.7}, "starts_in_the_search": 12046, "series": ["MCl₂(H₂O)–NHM(OH)₂(H₂O), in which what changes is the element M", "ScCl₂(H₂O)–NHSc(OH)₂(H₂O) with each etchant"], "structures_ang": {"the separate cluster": ["O -0.447 -0.907 1.750", "Sc -0.114 -1.433 -0.293", "O -1.420 -2.683 -0.954", "O 1.736 -1.859 -0.583", "N -0.425 0.530 -1.182", "Sc 0.366 2.168 -0.075", "O 0.136 1.602 1.776", "Cl -0.816 4.180 -0.576", "Cl 2.656 2.326 -0.706", "H -1.290 -1.116 2.184", "H -1.351 -3.547 -1.381", "H -0.036 0.534 -2.133", "H 2.232 -2.561 -1.023", "H -1.438 0.659 -1.299", "H 0.461 2.026 2.584", "H -0.251 0.081 1.909"], "the reactants' complex": ["O -2.786 0.048 -1.485", "Sc -1.300 0.325 -0.280", "O -1.662 -1.343 1.117", "O 0.151 1.126 1.223", "N 0.208 -0.994 -1.190", "Sc 1.860 -1.655 0.031", "O 1.792 -0.869 1.842", "Cl 3.810 -2.937 -0.655", "Cl 0.462 -3.630 0.695", "F 1.760 2.399 -0.422", "O -0.530 2.035 -1.381", "O -2.664 1.524 1.023", "O 2.836 0.142 -0.740", "H -3.609 0.504 -1.700", "H -2.571 -1.659 1.240", "H 0.806 1.716 0.768", "H 0.722 0.392 1.597", "H 0.572 -0.490 -2.005", "H -1.092 -2.145 1.055", "H 1.524 -1.398 2.607", "H -3.622 1.366 1.019", "H -0.604 2.048 -2.347", "H 0.424 2.271 -1.133", "H -2.423 1.728 1.941", "H -0.290 -1.806 -1.569", "H 3.795 0.236 -0.631", "H 2.431 1.067 -0.619"], "saddle 1": ["O -2.747 -0.223 -1.729", "Sc -1.348 0.431 -0.575", "O -2.075 -0.276 1.362", "O 0.012 1.675 0.792", "N -0.020 -1.311 -0.475", "Sc 1.600 -1.363 0.994", "O 0.286 -0.630 2.340", "Cl 3.561 -0.558 2.279", "Cl 1.642 -3.718 1.458", "F 2.108 0.958 -0.591", "O -2.459 2.362 -0.416", "O 0.064 1.211 -2.052", "O 2.943 -1.399 -0.808", "H -3.561 0.140 -2.102", "H -2.663 -1.048 1.369", "H 0.128 1.141 1.611", "H 0.908 1.619 0.369", "H 0.353 -1.512 -1.407", "H -1.252 -0.516 1.907", "H 0.496 -0.596 3.284", "H 0.983 1.125 -1.644", "H -2.040 3.175 -0.090", "H -3.124 2.632 -1.069", "H 0.090 0.781 -2.921", "H -0.619 -2.113 -0.249", "H 3.887 -1.567 -0.662", "H 2.848 -0.420 -0.975"], "intermediate 1": ["O -2.990 -0.384 -1.299", "Sc -1.451 0.517 -0.478", "O -1.589 -0.093 1.441", "O 0.049 2.074 0.103", "N 0.165 -0.939 -0.869", "Sc 1.914 -1.169 0.400", "O 0.493 -1.423 2.067", "Cl 3.497 -0.809 -1.469", "Cl 1.957 -3.674 0.335", "F 2.034 0.709 1.019", "O -2.753 2.364 -0.181", "O -1.009 1.441 -2.522", "O 3.584 -1.466 1.916", "H -3.469 -0.166 -2.109", "H -2.416 -0.348 1.871", "H 0.879 1.659 0.462", "H 0.324 2.758 -0.526", "H 0.481 -0.816 -1.835", "H 0.250 -2.342 2.255", "H -0.388 -0.918 1.887", "H -0.108 1.756 -2.697", "H -2.507 2.995 0.514", "H -3.708 2.223 -0.085", "H -1.258 0.918 -3.301", "H -0.308 -1.849 -0.865", "H 4.115 -2.278 1.889", "H 4.210 -0.741 2.078"], "saddle 2": ["O -0.698 -2.232 -0.928", "Sc -1.220 -0.116 -0.338", "O -1.363 1.744 0.365", "O -3.219 -0.329 -1.211", "N 0.394 -0.546 1.331", "Sc 2.437 0.635 0.712", "O 1.143 2.346 0.345", "Cl 2.573 1.142 3.142", "Cl 3.589 -1.556 0.786", "F 3.952 1.713 0.232", "O -0.383 0.370 -2.085", "O -2.011 -1.219 1.366", "O 2.095 0.192 -1.408", "H -0.708 -2.953 -0.278", "H -1.739 1.937 1.236", "H -3.988 -0.415 -0.623", "H -3.491 0.261 -1.933", "H 0.499 -0.086 2.241", "H 0.093 -2.372 -1.473", "H 0.133 2.204 0.358", "H -0.837 -0.978 1.562", "H -0.523 -0.112 -2.912", "H 1.343 2.906 -0.421", "H -2.538 -0.704 1.996", "H 0.897 -1.436 1.405", "H 1.138 0.268 -1.753", "H 2.432 -0.665 -1.713"], "the products' complex": ["O 0.149 0.878 -1.994", "Sc -1.573 1.030 -0.971", "O -2.925 2.386 -1.401", "O -0.550 2.430 0.409", "N -2.573 -0.490 -2.385", "Sc 2.312 -0.234 1.388", "O 0.291 -0.827 1.913", "Cl 4.691 -0.066 0.779", "Cl 2.651 -0.056 3.828", "F 1.843 1.634 1.074", "O -1.771 -0.309 0.521", "O 2.644 -2.456 1.405", "O 1.683 -0.632 -0.632", "H 0.615 1.619 -2.405", "H -3.863 2.240 -1.586", "H -1.023 2.747 1.194", "H 0.359 2.165 0.709", "H -2.064 -1.377 -2.424", "H 0.037 -0.744 2.844", "H -2.369 -1.067 0.483", "H 3.520 -2.821 1.607", "H -3.532 -0.718 -2.108", "H -0.551 -0.629 1.346", "H 2.003 -3.006 1.886", "H -2.626 -0.142 -3.346", "H 1.534 -1.541 -0.931", "H 1.089 -0.013 -1.204"]}, "run_times": ["search by a learned potential (OrbMol-v2) plus a model of solvation (27 atoms): 862 s on 32 vCPUs (AMD EPYC).", "convergence of saddles, with the descents to their ends, by B3LYP-D4 in C-PCM water, in PySCF, 4 runs (27 atoms): 939 to 1,899 s each on 16 vCPUs (AMD EPYC, Intel Xeon).", "relaxation of the lowest candidates by B3LYP-D4 in C-PCM water, in PySCF, 6 runs (27 atoms): 363 to 961 s each on 16 vCPUs (AMD EPYC, Intel Xeon).", "search by a learned potential (OrbMol-v2) plus a model of solvation, 10 runs (11 to 27 atoms): 44 to 1,383 s each on 16 vCPUs (AMD EPYC, Intel Xeon).", "vibrations by B3LYP-D4 in C-PCM water, in PySCF, 5 runs (27 atoms): 768 to 1,584 s each on 32 vCPUs (AMD EPYC, Intel Xeon).", "def2-TZVPD single points in PySCF, in four functionals in SMD water, and in ωB97M-V also in C-PCM and a vacuum, 10 runs (27 atoms): 741 to 1,193 s each on 8 vCPUs (AMD EPYC, Intel Xeon).", "relaxation of the lowest candidates by B3LYP-D4 in C-PCM water, in PySCF (16 atoms): 390 s on 8 vCPUs (AMD EPYC).", "vibrations by B3LYP-D4 in C-PCM water, in PySCF (16 atoms): 499 s on 16 vCPUs (AMD EPYC).", "relaxation of the lowest candidates by B3LYP-D4 in C-PCM water, in PySCF, 8 runs (2 to 11 atoms): 12 to 139 s each on 4 vCPUs (AMD EPYC, Intel Xeon).", "vibrations by B3LYP-D4 in C-PCM water, in PySCF, 5 runs (2 to 11 atoms): 7 to 174 s each on 4 vCPUs (AMD EPYC, Intel Xeon).", "def2-TZVPD single points in PySCF, in four functionals in SMD water, and in ωB97M-V also in C-PCM and a vacuum, 6 runs (2 to 16 atoms): 11 to 586 s each on 4 vCPUs (AMD EPYC, Intel Xeon).", "search by a learned potential (OrbMol-v2) plus a model of solvation, 2 runs (2 to 7 atoms): 11 to 134 s each on 4 vCPUs (AMD EPYC, Intel Xeon)."]}